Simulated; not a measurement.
{"formula": "Cs6Au3I2Br", "space_group": "C2/m", "property": "orbital make-up of the electronic states", "method": {"name": "r²SCAN+rVV10, with Löwdin's projections of the states", "program": "our DFT code", "known_error": "In our tests on 61 crystals, our DFT code and VASP agreed within 0.05 eV on a centre and 1 point on a share nine times in ten, but another choice of orbitals often changes a share by 10 to 60% of itself, and typically moves a centre by 0.1 eV, or by 0.3 for an early metal's d and 0.7 for a metal's p."}, "notes": ["Our DFT code projects the states on free atoms' orbitals, made orthogonal by Löwdin's method, and our own script averages over energy, so counts and shares are approximate.", "A shell's centre is the mean energy of the middle 80% of its filled states, over all its element's atoms, and its marks are the means around their 10% and 90% points. Its count includes its share of the bonds, so a formally empty shell has one too.", "Energies are from the valence-band top, and states are counted down to −12 eV, or −17 for Cs 5p, I 5p and Br 4p. A shell may have gaps between its marks, so its centre is a mean and needn't be a level. Weight in a distant band can pull a mark far out, and the centre too.", "The shares of the highest filled and the lowest empty state are means over any states that are degenerate with them. Those within 0.3 eV can differ, since a flatter band nearby can outweigh that state.", "The empty d shell of Cs isn't projected on, so the other atoms' shares take in part of that weight.", "These states are calculated without spin–orbit coupling, which would split Au 5d, Br 4p, Cs 5p and I 5p.", "The remaining notes are on the crystal's structure and ground state.", "In our tests on compounds of Rh, Ir, Pd, Pt or Au with oxygen or a halogen, the gap in r²SCAN+rVV10 was typically 30 to 50% narrower than HSE06's, which may itself be too wide."], "caution": "Some of these results are doubtful; see the notes after them.", "values": {"filled_shells": {"Cs 5p": {"electrons_per_atom": 6.0, "centre_eV": -7.34, "lower_mark_eV": -7.5, "upper_mark_eV": -7.2}, "Au 5d": {"electrons_per_atom": 10.0, "centre_eV": -1.07, "lower_mark_eV": -1.2, "upper_mark_eV": -1.0}, "I 5p": {"electrons_per_atom": 5.7, "centre_eV": -0.88, "lower_mark_eV": -1.2, "upper_mark_eV": -0.6}, "Br 4p": {"electrons_per_atom": 5.8, "centre_eV": -1.29, "lower_mark_eV": -1.4, "upper_mark_eV": -1.0}}, "shares_within_0.3_eV_of_the_valence_band_top_percent": {"I 5p": 9, "Br 4p": 1, "the rest": 89}, "shares_within_0.3_eV_of_the_conduction_band_bottom_percent": {"I 5p": 1, "the rest": 98}, "shares_of_the_highest_filled_state_percent": {"I 5p": 7, "Br 4p": 1, "the rest": 91}, "shares_of_the_lowest_empty_state_percent": {"the rest": 100}}, "structure": {"cell": {"a": 8.98, "b": 15.541, "c": 9, "beta": 109.43}, "sites": [["Cs", "4i", 0.2677, 0, 0.7638], ["Cs", "8j", 0.2476, 0.3394, 0.7619], ["Au", "2a", 0, 0, 0], ["Au", "4g", 0, 0.3284, 0], ["I", "4h", 0, 0.1658, 0.5], ["Br", "2d", 0, 0.5, 0.5]], "relaxed_in": "r²SCAN+rVV10", "starting_structure": "a calculated one from the Alexandria database"}, "ground_state": {"method": "r²SCAN+rVV10", "program": "our DFT code", "energy_above_hull_meV_per_atom": 82, "magnetic_order": "none"}, "notes_on_the_results": {"notes": ["The highest energy at which Cs 5p holds most of the states is −7.18 eV, and the next band begins 5.65 eV above that.", "The rest of the states lies in shells that aren't named, such as most elements' outer s, or in no orbital, as between the atoms. At the valence-band top and conduction-band bottom it is so large that the named shells are a poor description. Most metals' empty p shells aren't projected on, so their neighbours' counts and shares take in part of that weight."]}, "run_times": {"this_property": ["Our DFT code, r²SCAN+rVV10 single point with density of states (12 atoms, 48 k-points, 448-point k-mesh for the density of states): 33 s on 16 vCPUs (AMD EPYC)."]}}